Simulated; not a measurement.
{"formula": "CuSbS2", "space_group": "Pnma", "property": "relaxed structure and ground state", "method": {"name": "r²SCAN-L", "program": "VASP 6.6.1", "in_general": "The crystal is relaxed with density functional theory in VASP, a plane-wave PAW code, using r²SCAN-L, a meta-GGA functional that takes the density's Laplacian in place of the orbitals' kinetic energy, with spin. DFT starts from a learned potential's guess (PET-MAD or PET-OMat) where that lies near the starting structure, and from the starting structure too where the guess goes far. A few collinear magnetic orders are tried wherever a moment survives, and the relaxation keeps the starting symmetry unless such an order lowers it. All this is at 0 K, for perfectly ordered crystals, without zero-point energy, spin–orbit coupling, a Hubbard U or long-range dispersion forces. VASP gives the energies, forces and stresses, and our own optimiser moves the atoms and the cell, with the stress corrected for the finite cutoff. With moments it converges badly in VASP at these settings. In our tests on 16 small magnets a tenth of its runs failed, and only four crystals had a result after four or more hours on 16 CPUs. Four elements that it doesn't take here converged in it to energies that seem too low by over 0.1 eV per atom, and a compound could do the same.", "caveats": ["In our tests this functional took one or more elements, which it isn't run on, to energies that seem too low by over 0.1 eV per atom. A compound could do the same."]}, "values": {"volume_Å3_per_atom": 21.23, "density_g_per_cm3": 4.88, "formation_energy_eV_per_atom": -0.304, "band_gap_eV": 0.87, "least_direct_gap_eV": 0.88, "magnetic_order": "none"}, "structure": {"cell": {"a": 6.098, "b": 3.8, "c": 14.66}, "sites": [["Cu", "4c", 0.2483, 0.25, 0.1731], ["Sb", "4c", 0.2686, 0.25, 0.9326], ["S", "4c", 0.1238, 0.25, 0.3213], ["S", "4c", 0.3763, 0.25, 0.5999]], "relaxed_in": "r²SCAN-L", "starting_structure": "a measured one from the Crystallography Open Database", "before_relaxation": {"space_group": "Pnma", "cell": {"a": 6.016, "b": 3.797, "c": 14.499}, "sites": [["Cu", "4c", 0.2463, 0.25, 0.1721], ["Sb", "4c", 0.2755, 0.25, 0.9364], ["S", "4c", 0.131, 0.25, 0.3213], ["S", "4c", 0.376, 0.25, 0.596]]}}, "measured": ["Measured at an unlisted temperature: a = 6.016 Å, b = 3.797 Å and c = 14.499 Å (Razmara et al., Mineralogical Magazine, 1997; COD 9009503). The relaxed volume is 2.6% larger. In the measured cell, the relaxed fractional coordinates put every atom within 0.07 Å of its measured place."], "notes_on_the_results": {"notes": ["Relaxed CuSbS₂: space group Pnma, 16 atoms in the primitive cell, 21.23 Å³ per atom, 4.88 g/cm³", "Neighbours: Cu has 4 S (1 at 2.29, 1 at 2.30 and 2 at 2.31 Å) [CuS₄ tetrahedron]. Sb has 5 S (1 at 2.44, 2 at 2.59 and 2 at 3.23 Å) [SbS₃ trigonal pyramid; 1 more S at 3.74 Å]. S1 has 2 Cu at 2.29 and 2.30 Å (111° apart) and 2 Sb at 2.59 Å. S2 has 2 Cu at 2.31 Å and 3 Sb (1 at 2.44 and 2 at 3.23 Å). The shortest Cu–Sb distance is 3.53 Å, Cu–Cu 3.79 Å and Sb–Sb 3.80 Å.", "The strongest bonds, judged by their lengths, form layers, and the shortest contact between those is Sb–S at 3.23 Å.", "Formation energy: −0.304 eV per atom, from fcc Cu (space group Fm-3m), rhombohedral Sb (space group R-3m) and orthorhombic S₈ (space group Fddd).", "Magnetism: no moments survive from a start with parallel spins.", "Band gap (r²SCAN-L): 0.87 eV, indirect, from Γ to a point near k = (0.19, 0, 0). At their nearest, the two edges' k-points lie 0.19 Å⁻¹ apart. The least direct gap is 0.88 eV, at a point near k = (0.14, 0, 0). Here k is in the reciprocal axes of the conventional cell."]}, "run_times": {"this_calculation": ["VASP, r²SCAN-L single point (16 atoms, 16 k-points, spin-polarised, light settings): 4.2 min on 4 vCPUs (AMD EPYC).", "VASP, r²SCAN-L single point (16 atoms, 96 k-points): 7.5 min on 16 vCPUs (AMD EPYC).", "The learned potential PET-OMat, finite-difference Hessian to precondition DFT's relaxation, 2 runs (16 atoms): 8 to 10 s each on 4 vCPUs (AMD EPYC).", "VASP, r²SCAN-L relaxation, 2 runs (16 atoms): 8.0 min (72 k-points, 3 steps) and 11 min (30 k-points, 6 steps) on 16 vCPUs.", "VASP, r²SCAN-L single point with band energies (16 atoms, 72 k-points, bands at 127 k-points): 13 min on 16 vCPUs (AMD EPYC).", "Together these used 11 vCPU-hours."]}}